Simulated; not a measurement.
{"film": "NiSi2", "face": "NiSi₂(111)", "precursor": "Ni(CO)4", "co_reactants": ["SiHCl3", "H2"], "about": "A calculated cycle of thermal atomic layer deposition (ALD), in growth on one face of the film itself, so it says nothing of nucleation on another material. Its values are calculated, and use a measurement only where they say so. The precursor and the process may never have been tried, and volatility wasn't calculated. * marks an adsorbed species, (g) a gas and (s) a solid. Formulas show which atoms are joined, and no multiple bonds.", "caveat": "In rev-vdW-DF2's tests of this slab with Cl, CO and an adatom, a finer k-mesh than the energies' moved an energy of adsorption by up to 0.02 eV (2.5%), a wider cell (where the site was the same) by 0.009 eV (1.1%), and more held layers by 0.01 eV (1.2%), where the percentages are of those energies' mean size.", "series": ["Thermal ALD on NiSi₂(111) with SiHCl3 and then H2, in which the metal's precursor changes", "Thermal ALD on NiSi₂(111) from Ni(CO)4, in which the co-reactant changes", "Thermal ALD from Ni(CO)4 and SiHCl3 and then H2, in which the film or its face changes"], "conditions": "Ni(CO)4 at 10 Pa for 2 s, then SiHCl3 at 100 Pa for 10 s, then H2 at 100 Pa for 10 s, each followed by 5 s in vacuum.", "method": {"slab": "The slab was cut from the crystal at rev-vdW-DF2's lattice (a = 5.437 Å), and is 10.9 Å thick, with its lowest 50% of atoms held and Si outermost. In rev-vdW-DF2 it had the lowest surface energy of 18 endings of 9 low-index faces that aren't polar, each in its smallest cell, at chemical potentials midway between those of the film's equilibria with its two neighbouring solids.", "dft": "Plane-wave PAW DFT in our DFT code. Each adsorbed fragment and each step was calculated alone on a slab about 11 to 14 Å wide. Learned potentials proposed poses and paths, and rev-vdW-DF2 gave the structures and the adsorbates' harmonic vibrations. r²SCAN+rVV10, optB88-vdW and RPBE are single points on those. optB88-vdW is close kin to rev-vdW-DF2, so their agreement shows little. RPBE has no dispersion, and can leave a molecule unbound on those structures, which acts as a false barrier to its landing, so its kinetics means little for bulky precursors.", "network": "The steps were listed by rule: the loss of each ligand, the scissions of small fragments, chosen transfers of H and of ligands, and the ways to volatile products. A step outside that list may be faster. A metal complex or silane that any of our cycles doses is taken only in the pose in which it lands, even where a step makes it on the face. Some have a form that is lower by 0.2 to about 2 eV, so such a step can be far too slow. No step here joins C* to C2*, which can matter. ", "rates": "Harmonic transition-state theory, on the adsorbates' own modes less a saddle's lowest, with those under 50 cm⁻¹ raised to that, and ideal gases with their full entropy. There's no tunnelling, and equivalent paths count once. Diffusion and a molecule's landing in its adsorbed state are assumed to have no barrier. An atom joins or leaves a solid, with no barrier, as a bare adatom. On a flat face a lone one usually lies well above the solid, so the last ligand may leave more easily at a real step or island. A metal atom can also do so with one of the face's O, as at a kink, and in a further run with one halogen. Either can give etching, which may or may not be real. Where DFT's layers of a compound film's own elements, or of Al or Zn, gather into islands, atoms also pass straight between those and the solids, which can speed etching as well as growth, though a step's values are a lone adatom's. Other atoms first have to leave theirs.", "simulation": "Our own mean-field rate equations, with 15 sites a nm² and nothing fitted to measurements, ran from the clean face for up to 100 cycles. Residues can go on building up for thousands, so even a growth that isn't marked as still changing may later fall, or stop. By-products never return, one with a metal, Si or B but no C or H leaves no faster than its vapour pressure in that functional allows (where it isn't also a reactant, and the calculated solids and 100 Pa of O2 can make it up; RPBE's is often many powers of ten above the others', and can give false etching), and the face keeps its structure. In a cycle, residues stay on top and block the face, and a solid that their chemical potentials favour is only noted. The precursor was also run by itself, on the steps that all its cycles on this face share, and once more with its metal's carbides, nitrides, oxides and phosphides free to grow and one atomic layer of the film within reach. Any carbon of its own can also become graphite, with no barrier, in a third such run, and in no other. In those three its own O, and its N except on a nitride, are crowded as its other fragments are. No other solid has a surface of its own, so the model can miss the growth of an oxide that ends a real window. The cycles ended sooner only where they repeated exactly, or were very slow to integrate. Any others are marked as still changing if their deposit varied by over 5% plus 0.005 atoms a nm² in the last 30, unless they swing. A swing's mean can depend on the time steps. The metal and each calculated compound of the film's two elements can grow, with no barrier to nucleation or to mixing, though a bare metal atom reaches a compound only through its pure solid, and one atomic layer of the earlier film can react in each cycle, or in the whole of a reactant's run by itself. Many windows rest on that depth. Si or B that nothing takes up stays adsorbed, so its dose limits itself by assumption. Bare foreign adatoms that are under 1e-20 a site name no solid, unless the face also holds islands of them, or bare carbon chains.", "crowding": "A fragment's binding weakens as in DFT's layers of it, or of one with the same two or more atoms other than H, and steeply beyond the densest, which a small cell can make too sharp for a large ligand. Any other, and NH3, is raised by the layer's spreading pressure times its van der Waals footprint, and if it's volatile by at most its binding. Any attraction in DFT's layers is left out, unless single atoms gather into islands. A gas with a calculated vapour pressure counts as volatile above 1e-4 Pa, a sharp switch that can itself start or stop the growth. Only this cycle's own layers lend their curves, so another cycle on this face may crowd the same fragment differently. A molecule that may lie on top of the layer takes almost no room, so one that evaporates slowly can pile up past a layer. A metal complex's saddle is raised as its reactants are, and any other by the mean of its two sides. There are no hydrogen bonds between unlike species, so NH3 and H2O are hindered too much. In 5678 of our rev-vdW-DF2 calculations of a fragment or a saddle in a layer of another, made after this rule was chosen, the mean rise was 0.52 eV, and 0.80 eV by this rule, whose mean error was 0.50 eV (77% of the rises' mean size). 40% of those layers were of O, CO, Cl or F, and 75% on pure metals. A full layer can jam, since a step's products need their whole size in it, which can give a false lack of growth. Growth can be very sensitive to those sizes: making one residue 7% smaller cut one cycle's a hundredfold, and giving fragments that differ only in H their own sizes, in place of one, moved some onsets by over 200 K, in several functionals alike. The model also assumes that H crowds only H, that bare metal atoms crowd only each other, that a co-reactant's own O, N, halogen, Si, B, Al or Zn species crowd only each other (but for O beside a halide or oxide precursor), and that all the rest crowd each other. In DFT's layers those groups do crowd each other. The assumption stands in for a real layer's defects and for reactions on top of it, so the groups' amounts can add up to more than a real face holds. One further run has a single group."}, "checks_against_measurements": ["This model missed our pass mark against published processes (70% of each outcome right, and temperatures within 50 K, better than guessing their median and 75% in order). So did an earlier version, whose cases guided its changes. It ran at its own doses, on flat faces, and is fitted to no case, but wasn't built blind to any. Growth counted, self-limited or not, at any temperature that the paper tried, unless one foreign solid stayed favoured. The figures are rev-vdW-DF2's. Its new cases are too few for a pass. Of 6 processes that grew the metal, it grew it in 3, but all of those are just old cases with one more dose. In 6 that grew an oxide or a nitride, it grew no metal, but nothing else either. For 7 precursors, its temperatures of decomposition were a mean 219 K from the published ones (42% of the absolute temperature; +162 K with its sign), or 120 K (23%; +40 K) if their carbon can become graphite, against 85 K for guessing their median. Many of the published ones are only upper bounds, and one is disputed. On the old cases, which are no test of the changes, it grew the metal in 19 of the 24 that did (RPBE in 4, and rev-vdW-DF2 in 2 if every adsorbate crowds every other), and wrongly in 3 of the 11 that didn't. It was off by 78 K (16%; +58 K) in 18 lowest reported temperatures of growth, against 47 K for guessing, and by 267 K (50%; +255 K) in 8 of decomposition, or 126 K (24%; +37 K) with graphite, against 86 K. Temperatures outside 50 to 650 °C count as those ends, and without graphite 9 of the 15 precursors didn't decompose below 650 °C. Most of the processes that grew the metal burn the ligands of Ru, Rh or Ir, and none confirms the model's growth from a chloride, or of a silicide or an aluminide.", "Against the tabulated enthalpies of 26 whole reactions of 12 precursors (halides, carbonyls and RuO₄), for each molecule of precursor, the mean absolute error was 1.57 eV (47% of the mean size) in rev-vdW-DF2, 1.59 (47%) in r²SCAN+rVV10, 1.94 (57%) in optB88-vdW and 1.76 (52%) in RPBE. Every one was too far uphill in every method, so the methods' spread doesn't show this error. VASP repeated three of them in all but RPBE, and was a further 0.05 to 0.36 eV uphill (2% to 13% of the error). In rev-vdW-DF2, 93 differences between them of over 0.3 eV (5.1 on average) were 15% off, and 95% had the right sign. So rev-vdW-DF2 missed our pass mark (0.5 eV and 15%). For 3 that burn two precursors' ligands, the mean absolute error was 5.53 eV (8.9% of the mean size) in rev-vdW-DF2, 4.46 (7.1%) in r²SCAN+rVV10, 5.67 (9.1%) in optB88-vdW and 4.88 (7.8%) in RPBE. So rev-vdW-DF2 missed our pass mark (the same).", "Against 15 barriers of small molecules on Ru, Rh, Ir and NiAl, derived from measurements (three are those of functionals that match molecular beams, one of them RPBE), the mean absolute error was 0.41 eV (46% of the mean size) in rev-vdW-DF2, 0.50 (55%) in r²SCAN+rVV10, 0.35 (39%) in optB88-vdW and 0.16 (18%) in RPBE. On average rev-vdW-DF2 put the 7 from the gas 0.56 eV (77%) too low, the 5 splittings on the surface 0.29 eV (31%) too low and the 3 recombinations 0.28 eV (22%) too high. In rev-vdW-DF2, 29 differences between them of over 0.2 eV (0.87 on average) were 58% off, and 86% had the right sign. So rev-vdW-DF2 missed our pass mark (0.2 eV and 25%, with differences under 50% off and 85% right in sign). RPBE met it. Trends between faces are barely tested. No measured case had a halogen, a precursor or a large ligand, or was on Mo or a silicide.", "Against 9 binding energies of H, O and small molecules on Ru, Rh and Ir, derived from measurements, the mean absolute error was 0.33 eV (29% of the mean size) in rev-vdW-DF2, 0.49 (43%) in r²SCAN+rVV10, 0.33 (29%) in optB88-vdW and 0.29 (25%) in RPBE. In rev-vdW-DF2, all of them were too strong. RPBE's error is mostly that of NH₃ and two alkanes, which it binds too weakly or not at all. In rev-vdW-DF2, 7 differences between them of over 0.2 eV (0.61 on average) were 25% off, and 100% had the right sign. So rev-vdW-DF2 missed our pass mark (0.2 eV and 25%, with differences under 50% off and 85% right in sign). Trends between faces are barely tested. No measured case had a halogen, a precursor or a large ligand, or was on Mo or a compound."], "this_network": {"fragments": 57, "steps": {"with a saddle": 79, "with no saddle on their lowest proposed path": 2, "with an estimated top": 1, "dropped, since a fragment of theirs falls apart by itself": 2}, "layers": 16}, "how_steps_are_given": "Each functional's list is the reaction energy and the barrier (electronic, in eV), and log10 of the rate constant per second at 200, 300 and 400 °C. All are for the bare face, and count from reactants that lie apart, so crowding changes them. A rate is the constant times each reactant's coverage, and a landing's is for one site at its dose's pressure. The bonds and the prefactor are rev-vdW-DF2's, and the prefactor goes with the electronic barrier at 300 °C. The lists of fastest steps rank only scissions, chosen transfers and desorption, and not additions or most other reverse steps, which may be faster.", "cycle": {"simulation": "rev-vdW-DF2's at 250 °C", "outcome": "unlimited growth, off the film's composition", "its last cycle's balance for each Ni atom, to two figures, without traces but with side reactions, which an endless supply of gas can make huge": "Ni(CO)4(g) → 0.91 Ni(s) + 4 CO(g) + 0.1 HCl(g)", "route": "One closed route along that cycle's net flows, for one unit of Ni. Others run beside it, so its net reaction needn't be the balance. On balance this route takes up no SiHCl3 and H2.", "net": {"reaction": "Ni(CO)4(g) → Ni(s) + 4 CO(g)", "electronic energy, and free energy at 200, 300 and 400 °C with each gas at 1 bar, in eV": {"rev-vdW-DF2": [2.85, 0.69, 0.28, -0.12], "r²SCAN+rVV10": [2.96, 0.81, 0.4, 0.0], "optB88-vdW": [2.76, 0.6, 0.19, -0.21], "RPBE": [2.65, 0.5, 0.09, -0.31]}, "agreement": "The functionals agree on the sign at 300 °C, where they differ by up to 0.31 eV, or 129% of its mean size.", "by_other_methods": {"about": "Enthalpy at 298 K, partly from measurement. The gases and the solid's free atoms are in each method, in Gaussians, with rev-vdW-DF2's vibrations. The atoms condense by their elements' measured enthalpies of sublimation (CRC Handbook, 2000), and a compound forms from its elements in rev-vdW-DF2. It has no spin–orbit coupling, whose lowering of a heavy atom would put deposition further downhill. No rate or simulation uses it. Against the tabulated enthalpies of 12 reductions of gaseous halides and oxides by H₂, the mean absolute error was 0.46 eV (20% of the mean size) in ωB97M-V, 0.55 (23%) in ωB97M(2) and 0.35 (15%) in CCSD(T). So ωB97M-V missed our pass mark (0.5 eV and 15%). On the 26 reactions by which the slabs' methods were checked, the mean absolute error was 0.72 eV (21% of the mean size) in ωB97M-V, 0.85 (25%) in ωB97M(2) and 0.32 (9.4%) in CCSD(T). On the 3 that burn ligands, the mean absolute error was 1.68 eV (2.7% of the mean size) in ωB97M-V, 1.68 (2.7%) in ωB97M(2) and 0.32 (2.1%) in CCSD(T) (on the 1 that gave a value). No scored case had Rh or Ir. The double hybrid ωB97M(2) can break down on Ni and Co complexes: it gives 4.0 eV for Ni(CO)4 → Ni + 4 CO, over twice CCSD(T)'s 1.9. No scored case had Co.", "enthalpy_at_25_°C_eV": {"CCSD(T)": 1.86, "ωB97M-V": 0.74, "ωB97M(2)": 4.01}}}, "doses": [{"dose": "Ni(CO)4", "sum": "Ni(CO)4(g) → Ni(CO)* + 3 CO(g)", "steps": [{"step": "Ni(CO)4(g) → Ni(CO)4*", "rev-vdW-DF2": [-0.37, 0.0, 3.8, 3.6, 3.4], "r²SCAN+rVV10": [-0.43, 0.0, 3.8, 3.7, 3.7], "optB88-vdW": [-0.5, 0.0, 3.8, 3.7, 3.7], "RPBE": [0.2, 0.2, -2.0, -1.4, -0.9]}, {"step": "Ni(CO)4* → Ni(CO)3* + CO*", "rev-vdW-DF2": [-0.16, 0.44, 7.4, 8.1, 8.7], "r²SCAN+rVV10": [-0.22, 0.42, 7.6, 8.3, 8.8], "optB88-vdW": [-0.1, 0.51, 6.7, 7.5, 8.1], "RPBE": [0.28, 0.98, 1.6, 3.4, 4.6], "bonds_at_the_saddle": "Ni–C 2.29 Å", "log10_prefactor": 12.0}, {"step": "Ni(CO)3* → Ni(CO)2* + CO*", "rev-vdW-DF2": [0.33, 0.33, 9.5, 10.0, 10.3], "r²SCAN+rVV10": [0.37, 0.37, 8.7, 9.3, 9.8], "optB88-vdW": [0.31, 0.31, 9.7, 10.2, 10.5], "RPBE": [0.21, 0.24, 9.9, 10.3, 10.6], "bonds_at_the_saddle": "Ni–C 2.64 Å", "log10_prefactor": 12.9}, {"step": "Ni(CO)2* → Ni(CO)* + CO*", "rev-vdW-DF2": [0.45, 0.72, 4.9, 6.2, 7.1], "r²SCAN+rVV10": [0.37, 0.67, 5.4, 6.6, 7.4], "optB88-vdW": [0.51, 0.79, 4.1, 5.5, 6.5], "RPBE": [0.41, 0.74, 4.5, 5.9, 6.9], "bonds_at_the_saddle": "Ni–C 2.32 Å", "log10_prefactor": 12.5}, {"step": "CO* → CO(g)", "times": "3", "rev-vdW-DF2": [0.26, 0.26, 13.0, 13.1, 13.1], "r²SCAN+rVV10": [0.31, 0.31, 12.6, 13.0, 13.1], "optB88-vdW": [0.27, 0.27, 13.0, 13.1, 13.1], "RPBE": [-0.03, 0.0, 13.0, 13.1, 13.1], "log10_prefactor": 15.4}]}, {"dose": "SiHCl3", "sum": "Ni(CO)* → Ni(s) + CO(g)", "steps": [{"step": "Ni(CO)* → Ni* + CO*", "note": "Its lowest proposed path had no saddle. Any further barrier is the height of a pose on that path over the lowest one.", "rev-vdW-DF2": [1.27, 1.35, -1.1, 1.5, 3.3], "r²SCAN+rVV10": [1.35, 1.49, -2.6, 0.3, 2.3], "optB88-vdW": [1.24, 1.3, -0.6, 1.9, 3.6], "RPBE": [1.28, 1.38, -1.4, 1.2, 3.1], "log10_prefactor": 13.3}, {"step": "CO* → CO(g)", "values": "as above"}, {"step": "Ni* → Ni(s)", "reaction_energy_eV": {"rev-vdW-DF2": 0.28, "r²SCAN+rVV10": 0.28, "optB88-vdW": 0.23, "RPBE": 0.4}}]}]}, "competing_reactions": {"fastest_steps_of_each_reactant_and_ligand": {"Ni(CO)4*": [{"step": "Ni(CO)4* → Ni(CO)4(g)", "rev-vdW-DF2": [0.37, 0.37, 12.7, 13.1, 13.1], "r²SCAN+rVV10": [0.43, 0.43, 12.1, 12.7, 13.1], "optB88-vdW": [0.5, 0.5, 11.4, 12.1, 12.6], "RPBE": [-0.2, 0.0, 13.0, 13.1, 13.1], "log10_prefactor": 16.4}, {"step": "Ni(CO)4* → Ni(CO)3* + CO*", "values": "as above"}], "SiHCl3*": [{"step": "SiHCl3* → SiHCl3(g)", "rev-vdW-DF2": [0.39, 0.39, 12.4, 12.9, 13.1], "r²SCAN+rVV10": [0.41, 0.41, 12.2, 12.7, 13.1], "optB88-vdW": [0.5, 0.5, 11.2, 11.9, 12.4], "RPBE": [-0.23, 0.0, 13.0, 13.1, 13.1], "log10_prefactor": 16.3}, {"step": "SiHCl3* → SiCl3* + H*", "rev-vdW-DF2": [-0.8, 0.51, 7.4, 8.2, 8.8], "r²SCAN+rVV10": [-0.97, 0.61, 6.4, 7.4, 8.1], "optB88-vdW": [-0.78, 0.55, 7.0, 7.9, 8.5], "RPBE": [-0.62, 0.66, 5.8, 6.9, 7.7], "bonds_at_the_saddle": "Si–H 1.61 Å", "log10_prefactor": 12.7}, {"step": "SiHCl3* → SiHCl2* + Cl*", "rev-vdW-DF2": [-0.91, 0.49, 7.2, 8.1, 8.7], "r²SCAN+rVV10": [-1.03, 0.64, 5.6, 6.8, 7.6], "optB88-vdW": [-0.9, 0.49, 7.2, 8.1, 8.7], "RPBE": [-0.74, 0.87, 3.2, 4.7, 5.9], "bonds_at_the_saddle": "Si–Cl 2.23 Å", "log10_prefactor": 12.4}], "H2*": [{"step": "H2* → H2(g)", "rev-vdW-DF2": [0.05, 0.05, 11.3, 11.2, 11.1], "r²SCAN+rVV10": [0.04, 0.04, 11.4, 11.3, 11.2], "optB88-vdW": [0.06, 0.06, 11.1, 11.1, 11.0], "RPBE": [-0.02, 0.0, 12.0, 11.8, 11.6], "log10_prefactor": 11.6}, {"step": "H2* → 2 H*", "rev-vdW-DF2": [-0.52, 0.8, 1.8, 3.0, 3.9], "r²SCAN+rVV10": [-0.79, 0.79, 1.9, 3.2, 4.0], "optB88-vdW": [-0.54, 0.83, 1.5, 2.8, 3.7], "RPBE": [-0.45, 0.91, 0.6, 2.1, 3.1], "bonds_at_the_saddle": "H–H 1.08 Å", "log10_prefactor": 10.1}], "CO*": [{"step": "CO* → CO(g)", "values": "as above"}, {"step": "CO* → C* + O*", "rev-vdW-DF2": [0.62, 1.52, -4.0, -1.3, 0.7], "r²SCAN+rVV10": [0.91, 1.75, -6.4, -3.2, -1.0], "optB88-vdW": [0.46, 1.42, -3.0, -0.4, 1.4], "RPBE": [0.69, 1.74, -6.3, -3.1, -0.9], "bonds_at_the_saddle": "C–O 2.42 Å", "log10_prefactor": 12.1}]}, "the_precursor_alone": {"about": "One dose and purge of the precursor on the clean face at 400 °C, in rev-vdW-DF2's simulation.", "gases_given_off_less_taken_up_per_nm2": {"CO(g)": 8.9, "Ni(CO)4(g)": -2.2}, "left_on_each_nm2": {"Si*": 1.4}, "one_of_its_routes": "NiSi2(s) + Ni(CO)4(g) → 2 NiSi(s) + 4 CO(g)", "steps": [{"step": "Ni(CO)4(g) → Ni(CO)4*", "values": "as above"}, {"step": "Ni(CO)4* → Ni(CO)3* + CO*", "values": "as above"}, {"step": "Ni(CO)3* → Ni(CO)2* + CO*", "values": "as above"}, {"step": "Ni(CO)2* → Ni(CO)* + CO*", "values": "as above"}, {"step": "Ni(CO)* → Ni* + CO*", "values": "as above"}, {"step": "CO* → CO(g)", "times": "4", "values": "as above"}, {"step": "Ni* → Ni(s)", "values": "as above"}, {"step": "NiSi2(s) → NiSi(s) + Si*", "times": "2", "reaction_energy_eV": {"rev-vdW-DF2": 0.1, "r²SCAN+rVV10": 0.3, "optB88-vdW": -0.01, "RPBE": 0.04}}, {"step": "1/2 Ni(s) + Si* → 1/2 NiSi2(s)", "times": "2", "reaction_energy_eV": {"rev-vdW-DF2": -0.59, "r²SCAN+rVV10": -0.73, "optB88-vdW": -0.47, "RPBE": -0.49}}]}, "by_thermodynamics": {"about": "Each reactant's most favourable overall reaction by itself or with the film, whatever its rate, among the calculated solids and this network's gases, by rev-vdW-DF2's free energy at 300 °C.", "Ni(CO)4": {"reaction": "7 NiSi2(s) + Ni(CO)4(g) → 8 NiSi(s) + 2 SiO2(s) + 4 SiC(s)", "electronic energy, and free energy at 200, 300 and 400 °C with each gas at 1 bar, in eV": {"rev-vdW-DF2": [-14.94, -12.99, -12.59, -12.2], "r²SCAN+rVV10": [-15.84, -13.89, -13.49, -13.09], "optB88-vdW": [-15.77, -13.82, -13.42, -13.03], "RPBE": [-11.51, -9.56, -9.16, -8.76]}, "agreement": "The functionals agree on the sign at 300 °C, where they differ by up to 4.33 eV, or 36% of its mean size."}, "SiHCl3": {"reaction": "SiHCl3(g) → 1/4 Si(s) + 3/4 SiCl4(g) + 1/2 H2(g)", "electronic energy, and free energy at 200, 300 and 400 °C with each gas at 1 bar, in eV": {"rev-vdW-DF2": [-0.01, -0.08, -0.09, -0.1], "r²SCAN+rVV10": [0.0, -0.07, -0.08, -0.09], "optB88-vdW": [0.0, -0.06, -0.07, -0.09], "RPBE": [0.08, 0.01, 0.0, -0.01]}, "agreement": "The functionals disagree on the sign at 300 °C, where they differ by up to 0.09 eV."}, "H2": "none"}, "decomposition_in_the_gas": {"method": "Single points in Gaussian bases in our DFT code, on PBE0-D3(BJ) structures, for the single steps that a search with the learned potential OrbMol-v2 found likeliest. Saddles have transition-state theory's rates, and bonds that break without one a ceiling, from rejoining at every collision. The rates are for 10 Pa of the vapour in 100 Pa of N2, and are forward ones alone, so less is lost where the products rejoin. Surfaces, chains and routes of several steps aren't counted, and can be far faster. Against 5 measured rates of silanes' and aluminium alkyls' eliminations at high pressure, the rates were off by a mean factor of 18.1 in ωB97M-V, 19.8 in PBE0-D3(BJ) and 86.0 in r²SCAN-D4. As free-energy barriers, in ωB97M-V, 8 differences between them of over 0.2 eV (0.68 on average) were 29% off, and 100% had the right sign. So ωB97M-V missed our pass mark (tenfold, with differences under 50% off and 85% right in sign). No transition metal's rate was checked, nor the slowing at low pressure. These rates aren't in the simulation.", "Ni(CO)4": {"fastest_at_400_°C": "Ni(CO)4 → Ni(CO)3 + CO", "doubts": ["Some of these results are doubtful; see the notes after them."], "log10 of a ceiling on the calculated channels' forward rate per second at 200, 300 and 400 °C": {"ωB97M-V": [4.4, 5.4, 6.0], "PBE0-D3(BJ)": [3.4, 4.7, 5.5], "r²SCAN-D4": [1.8, 3.6, 4.7], "ωB97M(2)": [0.3, 2.5, 3.9], "CCSD(T)": [2.6, 4.2, 5.1]}, "notes_on_the_results": {"doubts": ["ωB97M-V's energy of Ni(CO)4 → Ni(CO)3 + CO is 29 kJ/mol below CCSD(T)'s 131 (both electronic), so the main value is unsure."]}}, "SiHCl3": {"fastest_at_400_°C": "SiHCl3 → SiCl2 + HCl", "log10 of the calculated channels' forward rate per second at 200, 300 and 400 °C": {"ωB97M-V": [-18.0, -12.5, -8.6], "PBE0-D3(BJ)": [-16.2, -11.0, -7.4], "r²SCAN-D4": [-15.6, -10.5, -7.0], "ωB97M(2)": [-18.8, -13.1, -9.2], "CCSD(T)": [-18.4, -12.8, -8.9]}}, "H2": {"fastest_at_400_°C": "H2 → 2 H", "log10 of a ceiling on the calculated channels' forward rate per second at 200, 300 and 400 °C": {"ωB97M-V": [-39.8, -31.6, -25.8], "PBE0-D3(BJ)": [-38.0, -30.1, -24.5], "r²SCAN-D4": [-39.4, -31.3, -25.6], "ωB97M(2)": [-39.8, -31.6, -25.8], "CCSD(T)": [-40.2, -31.9, -26.1]}}}}, "simulated_growth": {"about": "Simulated every 25 °C. Growth is the metal's atoms a nm² in the last cycle, and counts from 0.15. It's unlimited, as in chemical vapour deposition, if it's over 30 or if a dose of the precursor by itself still deposits over a quarter as much after 200 to 1,900 s of it, on the shared steps, which lack any traps or routes that this cycle's add. That deposit may then still be changing, by tenfold or more. What one reactant deposits otherwise is named at about that share, and etching is a net loss of the metal. Such rates assume an endless supply of gas. Self-limited growth needn't be saturated, since the cycle may clear the residues that stop a reactant by itself. A window is where growth is self-limited, the metal's share of the deposit is within 9 at.% of the film's, the precursor doesn't go on depositing with its residues, and no foreign solid is named. One is named only if it's favoured at the end of every dose (in unlimited growth, of the precursor's), among the elements and the incomplete set of compounds, nearly all binary, that were calculated. The face also has to hold over one atom a nm² of each of its foreign elements, even if only in whole ligands, so a solid may be favoured within a window too. Of several, the one that gains most for each of its atoms is named, though another may be more stable. All four functionals put every checked deposition from a halide, a carbonyl or RuO4 too far uphill, by about half of its enthalpy's mean size, so a lack of growth, or etching, may be false even where they agree.", "doubt": "Any metal from the precursor by itself grows at this compound face's rates, though it would soon cover the face, so such growth may be false. The precursor's carbon has no sink in the model's main runs, so any that stays shuts the face, and limits the growth by assumption. A lack of deposition by the precursor alone, or a window's upper end, is therefore no sign that it's stable. In the other limit, if its carbon can also become graphite with no barrier, which may be too easy, the precursor alone first goes on depositing at 275 °C in rev-vdW-DF2. Only bare C atoms and chains become graphite, so any other fragments can jam the face, and delay that by over 100 K. Near or below the simulated amounts of Ni* and Cl*, DFT's layers rebuild the face or react, so their saturation is unsure, and a real face may go on reacting.", "rev-vdW-DF2": {"outcomes": {"50 to 150 °C": "no growth of NiSi2, with solid SiO2 favoured", "175 to 225 °C": "no growth of NiSi2", "250 to 650 °C": "unlimited growth, off the film's composition"}, "°C": [100, 150, 200, 250, 300, 350, 400], "Ni in a cycle": [0, 0.1, 0.015, 0.29, 0.69, 1.8, 2.2], "Si in a cycle": [0, 0, 0, 0.01, 0.06, 0.91, 1.1], "Ni from the precursor alone, with no sink for its carbon": [0, 0, 0.03, 0.12, 0.6, 1.2, 2.0], "Ni from the precursor alone, if its residues can form solids, and its carbon graphite, with no barrier": [0, 0, 0.03, 0.12, 0.6, 1.2, 2.0], "still_changing_in_the_last_cycle": "125, 175 and 225 °C", "earlier_cycles_that_did_grow_where_the_last_doesn't,_if_ten_or_more": {"175 °C": 35, "200 °C": 27, "225 °C": 20}, "C left in broken ligands by its first dose": [0, 0, 0, 0, 0, 0, 0], "at_225_°C_where_the_cycles_give_no_growth": {"left_on_each_nm2": {"Ni*": 16, "NiCl*": 3.1, "Cl*": 2.5, "Ni(CO)*": 2.2}, "most_limiting_step": "Ni(CO)4* → Ni(CO)3* + CO*, in the dose and purge of Ni(CO)4. Its barrier on the bare face is 0.44 eV. Made ten times faster both ways, it raises the growth a few cycles later from 0.098 to 0.25, the most of 9 tried that pile up no residue. Over the last 20 of 200 more cycles the mean growth is 0.26 with that haste, and 0.11 without."}}, "r²SCAN+rVV10": {"outcomes": {"50 to 175 °C": "no growth of NiSi2, with solid SiO2 favoured", "200 to 225 °C": "no growth of NiSi2", "250 to 650 °C": "unlimited growth, off the film's composition"}, "°C": [100, 150, 200, 250, 300, 350, 400], "Ni in a cycle": [0, 0.0072, 0.037, 0.23, 1.1, 2.0, 4.6], "Si in a cycle": [0, 0.014, 0.0097, 0, 0.012, 0.061, 0.26], "Ni from the precursor alone, with no sink for its carbon": [0, 0, 0.018, 0.082, 0.62, 2.0, 4.6], "Ni from the precursor alone, if its residues can form solids, and its carbon graphite, with no barrier": [0, 0, 0.018, 0.082, 0.62, 2.0, 4.6], "earlier_cycles_that_did_grow_where_the_last_doesn't,_if_ten_or_more": {"200 °C": 38, "225 °C": 18}, "C left in broken ligands by its first dose": [0, 0, 0, 0, 0, 0, 0], "at_225_°C_where_the_cycles_give_no_growth": {"left_on_each_nm2": {"Ni*": 16, "Ni(CO)*": 4.7, "Cl*": 4.6, "NiCl*": 1.9}, "most_limiting_step": "CO* → CO(g), in the dose and purge of Ni(CO)4. Its barrier on the bare face is 0.31 eV. Made ten times faster both ways, it raises the growth a few cycles later from 0.07 to 0.18, the most of 5 tried that pile up no residue. Over the last 20 of 200 more cycles the mean growth is 0.16 with that haste, and 0.07 without."}}, "optB88-vdW": {"outcomes": {"50 to 125 °C": "no growth of NiSi2, with solid SiO2 favoured", "150 to 175 °C": "no growth of NiSi2", "200 to 650 °C": "unlimited growth, off the film's composition"}, "°C": [100, 150, 200, 250, 300, 350, 400], "Ni in a cycle": [0.0076, 0.043, 0.18, 0.96, 1.7, 3.8, 5.4], "Si in a cycle": [0.015, 0, 0, 0.011, 0.071, 0.34, 1.1], "Ni from the precursor alone, with no sink for its carbon": [0, 0.0057, 0.063, 0.55, 1.7, 3.8, 5.4], "Ni from the precursor alone, if its residues can form solids, and its carbon graphite, with no barrier": [0, 0.0057, 0.063, 0.55, 1.7, 3.8, 5.4], "still_changing_in_the_last_cycle": "150 °C", "earlier_cycles_that_did_grow_where_the_last_doesn't,_if_ten_or_more": {"150 °C": 31, "175 °C": 13}, "C left in broken ligands by its first dose": [0, 0, 0, 0, 0, 0, 0], "at_175_°C_where_the_cycles_give_no_growth": {"left_on_each_nm2": {"Ni*": 16, "Cl*": 7.4, "Ni(CO)*": 4.4, "H*": 0.23}, "most_limiting_step": "CO* → CO(g), in the dose and purge of Ni(CO)4. Its barrier on the bare face is 0.27 eV. Made ten times faster both ways, it raises the growth a few cycles later from 0.046 to 0.13, the most of 5 tried that pile up no residue. Over the last 20 of 200 more cycles the mean growth is 0.11 with that haste, and 0.047 without."}}, "RPBE": {"outcomes": {"50 to 650 °C": "no growth of NiSi2"}, "°C": [100, 150, 200, 250, 300, 350, 400], "Ni in a cycle": [0, 0, 0, 0, 0, 0, 0], "Si in a cycle": [0, 0, 0, 0, 0, 0, 0], "Ni from the precursor alone, with no sink for its carbon": [0, 0, 0, 0, 0, 0, 0], "Ni from the precursor alone, if its residues can form solids, and its carbon graphite, with no barrier": [0, 0, 0, 0, 0, 0, 0], "where_the_film_loses_almost_only_Si,_which_can't_last": "650 °C", "C left in broken ligands by its first dose": [0, 0, 0, 0, 0, 0, 0], "at_400_°C_where_the_cycles_give_no_growth": {"left_on_each_nm2": {"Si*": 1.5}}}, "rev-vdW-DF2, if every adsorbate crowds every other": {"50 to 375 °C": "no growth of NiSi2", "400 to 650 °C": "self-limited growth, off the film's composition"}, "rev-vdW-DF2, if a metal atom can join or leave the film with one halogen, as at a kink": {"50 to 150 °C": "no growth of NiSi2, with solid SiO2 favoured", "175 to 225 °C": "no growth of NiSi2", "250 to 650 °C": "unlimited growth, off the film's composition"}}, "one_simulated_cycle": {"about": "Cycle 100 of rev-vdW-DF2's simulation at 250 °C, on each nm². Only the largest amounts are given.", "doses": [{"dose": "Ni(CO)4", "gases_given_off_less_taken_up": {"CO(g)": 0.61, "Ni(CO)4(g)": -0.29, "H2(g)": 0.0087}, "left_after_its_purge": {"Ni*": 16, "NiCl*": 3.6, "Ni(CO)*": 1.7, "Cl*": 1.6}, "change_in_solids": {"Ni(s)": -0.28}}, {"dose": "SiHCl3", "gases_given_off_less_taken_up": {"CO(g)": 0.32, "SiHCl3(g)": -0.01, "H2(g)": 0.0069, "HCl(g)": 0.0054}, "left_after_its_purge": {"Ni*": 16, "NiCl*": 3.6, "Cl*": 1.7, "Ni(CO)*": 1.4}, "change_in_solids": {"Ni(s)": 0.33}}, {"dose": "H2", "gases_given_off_less_taken_up": {"CO(g)": 0.24, "H2(g)": -0.026, "HCl(g)": 0.021}, "left_after_its_purge": {"Ni*": 16, "NiCl*": 3.6, "Cl*": 1.6, "Ni(CO)*": 1.1}, "change_in_solids": {"Ni(s)": 0.21}}]}, "simulated_window_up_to_400_°C": {"rev-vdW-DF2": "none", "r²SCAN+rVV10": "none", "optB88-vdW": "none", "RPBE": "none", "agreement": "No functional has one.", "rev-vdW-DF2, if every adsorbate crowds every other": "none", "rev-vdW-DF2, if a metal atom can join or leave the film with one halogen, as at a kink": "none"}}